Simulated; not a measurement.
{"series": "infrared bands: dissociative adsorption, as the face changes (reaction: SiH₂Cl₂(g) → SiHCl₂* + H*; crystal: Si; cover of the other sites: H)", "what_changes": "the face", "about": "These values are gathered from the members' own records, and the series may have further members that aren't given here. A pair of members is compared in the methods that have both. The methods disagree on it if two put it in opposite orders, each by more than any stated margin, and it's otherwise too close to tell if one is within that margin. Signs are counted likewise. A percentage is null where the mean size is within the margin. Agreement between methods doesn't show that they're right.", "quantities": [{"quantity": "the harmonic wavenumber of the mean M–H stretch of MH, after the step, in cm⁻¹", "methods_and_checks": ["Plane-wave PAW DFT on slabs in VASP 6.6.1, with each method's force constants at its own minimum, for the atoms around the named group alone. In the quantity's name, M stands for an added group's central atom, A for one of the face's own atoms other than C, N, O or a chalcogen, and Hal for a halogen. A mean is over r²SCAN+rVV10's modes of that motion, by our code's assignment, whatever their phase or intensity, so neither it nor a highest mode need be where a member's band peaks. The other methods' modes are matched to those. Anharmonicity, which these values lack, lowers a stretch of H by about 4%, or more if it's hydrogen-bonded. Against 31 measured bands of groups on semiconductors, r²SCAN+rVV10's wavenumbers (with anharmonicity for stretches of H, and otherwise harmonic) are a median 0.6% off, or 12 cm⁻¹, with 12 too high. 30 are within 6%, and the worst is 7% off. Of 23 differences of 20 cm⁻¹ or more between like bands, 23 have the right sign, and their median error is 30%. That passed our marks, which were a median of 2.5%, nine in ten within 6%, four signs in five, and differences to 50%."], "members": [{"member": "(110), at two bonded surface atoms (bare Si and bare Si)", "note": "Here it's the mean Si–H stretch of SiH on two Cl and Si.", "r²SCAN+rVV10": 2251.0, "rev-vdW-DF2": 2175.0, "PBEsol": 2165.0}, {"member": "(111), at two neighbouring top atoms (bare Si and bare Si)", "note": "Here it's the mean Si–H stretch of SiH on two Cl and Si.", "r²SCAN+rVV10": 2221.0, "rev-vdW-DF2": 2146.0, "PBEsol": 2147.0}], "agreement": {"margin": 10.0, "all methods": {"on_each_member's_sign": {"agree": 2, "disagree": 0}, "on_each_pair's_order": {"agree": 1, "disagree": 0}}, "rev-vdW-DF2 against r²SCAN+rVV10": {"on_each_member's_sign": {"agree": 2, "disagree": 0}, "on_each_pair's_order": {"agree": 1, "disagree": 0}, "mean_difference": -75.5, "mean_absolute_difference_as_percent_of_the_mean_size": 3.4, "mean_absolute_difference_in_changes_between_members_as_percent_of_their_mean_size": 3.3}, "PBEsol against r²SCAN+rVV10": {"on_each_member's_sign": {"agree": 2, "disagree": 0}, "on_each_pair's_order": {"agree": 1, "disagree": 0}, "mean_difference": -80.0, "mean_absolute_difference_as_percent_of_the_mean_size": 3.6, "mean_absolute_difference_in_changes_between_members_as_percent_of_their_mean_size": 40.0}}}, {"quantity": "the harmonic wavenumber of the highest heavy-atom stretch of Hal on M, after the step, in cm⁻¹", "methods_and_checks": ["Plane-wave PAW DFT on slabs in VASP 6.6.1, with each method's force constants at its own minimum, for the atoms around the named group alone. In the quantity's name, M stands for an added group's central atom, A for one of the face's own atoms other than C, N, O or a chalcogen, and Hal for a halogen. A mean is over r²SCAN+rVV10's modes of that motion, by our code's assignment, whatever their phase or intensity, so neither it nor a highest mode need be where a member's band peaks. The other methods' modes are matched to those. Anharmonicity, which these values lack, lowers a stretch of H by about 4%, or more if it's hydrogen-bonded. Against 31 measured bands of groups on semiconductors, r²SCAN+rVV10's wavenumbers (with anharmonicity for stretches of H, and otherwise harmonic) are a median 0.6% off, or 12 cm⁻¹, with 12 too high. 30 are within 6%, and the worst is 7% off. Of 23 differences of 20 cm⁻¹ or more between like bands, 23 have the right sign, and their median error is 30%. That passed our marks, which were a median of 2.5%, nine in ten within 6%, four signs in five, and differences to 50%."], "members": [{"member": "(110), at two bonded surface atoms (bare Si and bare Si)", "note": "Here it's the highest heavy-atom stretch of Cl on Si.", "r²SCAN+rVV10": 554.0, "rev-vdW-DF2": 529.0, "PBEsol": 544.0}, {"member": "(111), at two neighbouring top atoms (bare Si and bare Si)", "note": "Here it's the highest heavy-atom stretch of Cl on Si.", "r²SCAN+rVV10": 557.0, "rev-vdW-DF2": 532.0, "PBEsol": 546.0}], "agreement": {"margin": 10.0, "all methods": {"on_each_member's_sign": {"agree": 2, "disagree": 0}, "on_each_pair's_order": {"agree": 0, "disagree": 0, "too_close_to_tell": 1}}, "rev-vdW-DF2 against r²SCAN+rVV10": {"on_each_member's_sign": {"agree": 2, "disagree": 0}, "on_each_pair's_order": {"agree": 0, "disagree": 0, "too_close_to_tell": 1}, "mean_difference": -25.0, "mean_absolute_difference_as_percent_of_the_mean_size": 4.5, "mean_absolute_difference_in_changes_between_members_as_percent_of_their_mean_size": null}, "PBEsol against r²SCAN+rVV10": {"on_each_member's_sign": {"agree": 2, "disagree": 0}, "on_each_pair's_order": {"agree": 0, "disagree": 0, "too_close_to_tell": 1}, "mean_difference": -10.5, "mean_absolute_difference_as_percent_of_the_mean_size": 1.9, "mean_absolute_difference_in_changes_between_members_as_percent_of_their_mean_size": null}}}]}